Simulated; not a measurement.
{"formula": "BaSO4", "space_group": "I4_1/amd", "property": "band gap", "method": {"name": "HSE06, without phonons or spin–orbit coupling, but for the values that name the coupling", "program": "dft"}, "structure": {"origin_choice": 2, "cell": {"a": 5.131, "c": 13.144}, "sites": [["Ba", "4a", 0, 0.75, 0.125], ["S", "4b", 0, 0.25, 0.375], ["O", "16h", 0, 0.0112, 0.3118]], "relaxed_in": "r²SCAN", "starting_structure": "a calculated one from the Open Quantum Materials Database"}, "values": {"band_gap_eV": 7.74, "gap_type": "direct", "valence_top_at": "Γ", "conduction_bottom_at": "Γ", "least_direct_gap_eV": 7.74, "band_gap_with_spin_orbit_eV": 7.74}, "ground_state": {"method": "r²SCAN", "program": "dft", "energy_above_hull_meV_per_atom": 38, "band_gap_eV": 6.63, "magnetic_order": "none"}, "notes_on_the_results": {"notes": ["Spin–orbit coupling doesn't change the gap in r²SCAN on this structure, and so is taken not to change HSE06's.", "The remaining notes are on the crystal's structure and ground state.", "The crystal's relaxation began in space group I4_1/a with 12 atoms in the primitive cell, and ended within 0.03 Å of the higher symmetry of space group I4_1/amd.", "The crystal lies 38 meV per atom above another structure of this formula, a measured one (COD 8107510) in space group Pnma."], "on_the_method": {"known_error": "In our tests on 19 crystals other than halides to which it gave over 6 eV, HSE06 missed the measured gap, mostly an edge of absorption, by 0.65 eV on average, and was usually too narrow."}}, "run_times": {"this_property": ["HSE06 single point with band energies (12 atoms, 32 k-points, bands at 4 k-points): 10 s on 16 vCPUs (Intel Xeon).", "r²SCAN+SOC single point with band energies (12 atoms, 75 k-points, with a search for the band edges over many further k-points): 36 s on 16 vCPUs (Intel Xeon).", "Together these used 12 vCPU-minutes.", "Of these, the runs added for a study of the band edges with spin–orbit coupling (methods run: r²SCAN+SOC) used 9.6 vCPU-minutes.", "A calculation may also rest on runs that weren't added for it."]}}